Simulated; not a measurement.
{"formula": "LiSmO2", "space_group": "P2_1/c", "property": "electronic permittivity and Born charges", "method": {"name": "HSE06 perturbation theory, with the ions held, on the structure from r²SCAN", "program": "our DFT code", "known_error": "In our tests of HSE06 on 19 crystals without moments, the electronic permittivity was typically 2% from the measured one, and at worst 35% too low, but no tested crystal had 4f in the core."}, "notes": ["The indices and the reflectance, at normal incidence, hold well below the gap and above the vibrations, and the polarisability is by Clausius and Mossotti's relation. A single permittivity is a mean over directions, and the single index and the reflectance follow from the mean electronic permittivity. The principal indices are listed lowest first, and the birefringence is their spread.", "Tensors have x along a and y in the plane of a and b, and a Born tensor is that of the atom at its site's listed position, with a row for each direction of the field. An element's sites are numbered in the structure's order.", "The structure's stability wasn't tested in HSE06.", "The remaining notes are on the crystal's structure and ground state.", "Sm is calculated as trivalent, with its 4f electrons held in the core, so their moment and levels are left out. Its PAW file is pslibrary's, regenerated with an added f projector that was set by agreement with VASP.", "Sm's empty 4f level may really lie below the conduction band, and narrow the gap.", "The gap in r²SCAN is usually too narrow, unless a real 4f level lies inside it."], "caution": "The crystal's structure or ground state is in some doubt; see the notes after the results.", "values": {"electronic_permittivity": 3.84, "refractive_index": 1.96, "principal_refractive_indices": [1.95, 1.962, 1.97], "birefringence": 0.02, "reflectance_below_the_gap": 0.105, "electronic_polarisability_Å3_per_formula_unit": 5.48, "electronic_permittivity_tensor": [[3.83, 0, 0.02], [0, 3.88, 0], [0.02, 0, 3.83]], "born_charges_e": [{"site": "Li", "mean": 1.01, "tensor": [[1.03, 0.03, 0.04], [0.06, 0.94, -0.03], [0.04, -0.03, 1.05]]}, {"site": "Sm", "mean": 3.8, "tensor": [[3.77, -0.18, 0.04], [0.05, 3.9, 0.07], [0.07, 0.17, 3.74]]}, {"site": "O1", "mean": -2.38, "tensor": [[-2.57, -0.52, -0.1], [-0.63, -2.3, 0.3], [-0.1, 0.26, -2.27]]}, {"site": "O2", "mean": -2.43, "tensor": [[-2.23, -0.02, 0.02], [0, -2.54, -0.12], [-0.01, -0.16, -2.51]]}]}, "structure": {"cell": {"a": 5.686, "b": 5.995, "c": 5.675, "beta": 102.68}, "sites": [["Li", "4e", 0.1629, 0.1394, 0.1775], ["Sm", "4e", 0.2985, 0.5699, 0.1959], ["O", "4e", 0.072, 0.6331, 0.7956], ["O", "4e", 0.4143, 0.2387, 0.9835]], "relaxed_in": "r²SCAN", "starting_structure": "a calculated one from the Materials Project"}, "ground_state": {"method": "r²SCAN", "program": "our DFT code", "energy_above_hull_meV_per_atom": 0, "magnetic_order_without_4f_moments": "none"}, "notes_on_the_results": {"notes": ["The field's first k-mesh was too coarse, so HSE06's response is from a finer one.", "The remaining notes are on the crystal's structure and ground state.", "Only estimates put some other structures of this formula higher, so one may still be lower. They rest partly on a stored DFT result in VASP's r²SCAN, shifted by a fit to the scale of our DFT code's r²SCAN, and partly on a structure that a learned potential relaxed, and DFT didn't."]}, "run_times": {"this_property": ["Our DFT code, HSE06 single point (16 atoms, 16 k-points): 31 s on 16 vCPUs (AMD EPYC).", "Our DFT code, HSE06 DFPT permittivity and Born charges with their ground state, 2 runs (16 atoms): 3.5 min (16 k-points) and 7.2 min (48 k-points) on 16 vCPUs (AMD EPYC).", "Together these used 3.0 vCPU-hours."]}}